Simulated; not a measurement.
{"formula": "SrCaMg2Sn2", "space_group": "P3m1", "property": "Seebeck coefficient against doping and temperature", "of": {"carriers": "electrons"}, "method": {"name": "Boltzmann equation at a constant relaxation time, on HSE06's bands with spin–orbit coupling, as our own script fitted them to its levels and r²SCAN's", "program": "The DFT code and BoltzTraP2 26.3.1", "known_error": "In our tests on five undoped semimetals at 300 K, it had the wrong sign in two, and missed the measured coefficients by 8 to 79 μV/K, while it gave another, Fe₂VAl, a false gap of about 1 eV. In later tests with the DFT code on ScAs and WSi₂, whose bands overlap by over 1 eV, it had the right signs, and missed their small coefficients by up to 7 μV/K. Our only test on a doped crystal whose bands overlap by over 0.1 eV in r²SCAN was Cu₃SbSe₄, which is really a semiconductor, and there it missed measured coefficients by up to 370 μV/K. Our checks add no k-points between the lines that a note describes, so a value can occasionally be off by several times what they show, above all where many bands cross near an edge, as in a supercell."}, "notes": ["Each mass is that of one parabolic band with as many electrons and the same conductivity or Seebeck coefficient. Those are of the electrons alone, and count the undoped crystal's own among them.", "The values without an axis are for grains of all orientations side by side.", "While one sign of carrier conducts, the coefficient depends on how the relaxation time changes with energy, and not on its length. The second set of values has scattering in proportion to the density of states, which in doped crystals missed measurements by more, nearly always falling short, and sometimes had the wrong sign. Among undoped semimetals it had the measured sign in CoSi, NbP, NbAs, TaAs and ScAs, but on r²SCAN's bands not in Fe₂VAl.", "Doping only moves the Fermi level in the static crystal's bands, which is crude at 10²¹ per cm³. Phonon drag and polarons are left out, and whether the crystal can be so doped or so heated isn't calculated."], "caution": "Some of these results are doubtful; see the notes after them.", "values": {"net_doping_per_cm3": [1e+18, 1e+19, 1e+20, 1e+21], "seebeck_coefficient_microvolt_per_K": {"300 K": [-24, -24, -26, -22], "600 K": [-41, -42, -47, -42], "900 K": [-50, -51, -59, -59]}, "seebeck_coefficient_with_scattering_by_density_of_states_microvolt_per_K": {"300 K": [-15, -15, -18, -11], "600 K": [-20, -20, -27, -21], "900 K": [-23, -24, -30, -28]}, "seebeck_coefficient_by_axis_microvolt_per_K": {"a": {"300 K": [-37, -37, -37, -22], "600 K": [-64, -64, -66, -43], "900 K": [-80, -80, -84, -62]}, "c": {"300 K": [10, 10, 7, -21], "600 K": [21, 21, 15, -34], "900 K": [31, 30, 23, -39]}}, "conductivity_over_relaxation_time_1e18_per_ohm_m_s": {"300 K": [33, 33, 37, 98], "600 K": [35, 35, 39, 98], "900 K": [39, 39, 42, 97]}, "conductivity_over_relaxation_time_by_axis_1e18_per_ohm_m_s": {"a": {"300 K": [36, 36, 43, 130], "600 K": [38, 39, 45, 130], "900 K": [43, 43, 49, 130]}, "c": {"300 K": [28, 27, 26, 34], "600 K": [29, 29, 28, 34], "900 K": [31, 31, 30, 35]}}, "undoped_seebeck_coefficient_microvolt_per_K": {"300 K": -24, "600 K": -41, "900 K": -50}, "undoped_seebeck_coefficient_with_scattering_by_density_of_states_microvolt_per_K": {"300 K": -15, "600 K": -20, "900 K": -23}, "undoped_seebeck_coefficient_by_axis_microvolt_per_K": {"a": {"300 K": -37, "600 K": -64, "900 K": -80}, "c": {"300 K": 10, "600 K": 21, "900 K": 31}}, "undoped_conductivity_over_relaxation_time_1e18_per_ohm_m_s": {"300 K": 33, "600 K": 35, "900 K": 39}, "undoped_conductivity_over_relaxation_time_by_axis_1e18_per_ohm_m_s": {"a": {"300 K": 36, "600 K": 38, "900 K": 42}, "c": {"300 K": 28, "600 K": 29, "900 K": 31}}, "undoped_carriers_of_each_sign_per_cm3": {"300 K": 1.6e+20, "600 K": 1.8e+20, "900 K": 2.1e+20}, "fermi_level_above_the_conduction_band_bottom_eV": {"300 K": [0.15, 0.15, 0.18, 0.46], "600 K": [0.14, 0.15, 0.18, 0.45], "900 K": [0.14, 0.14, 0.17, 0.44]}, "conductivity_mass_in_electron_masses": {"300 K": [0.23, 0.23, 0.23, 0.29], "600 K": [0.24, 0.24, 0.24, 0.29], "900 K": [0.25, 0.25, 0.25, 0.3]}, "seebeck_mass_in_electron_masses": {"300 K": [0.68, 0.68, 0.69, 0.75], "600 K": [0.69, 0.7, 0.7, 0.75], "900 K": [0.71, 0.71, 0.71, 0.74]}, "highest_power_factor_over_relaxation_time_1e10_W_per_m_K2_s": {"300 K": 4.7, "600 K": 17, "900 K": 34}, "doping_at_that_power_factor_per_cm3": {"300 K": 9e+20, "600 K": 9e+20, "900 K": 1e+21}, "seebeck_coefficient_at_that_power_factor_microvolt_per_K": {"300 K": -23, "600 K": -44, "900 K": -60}, "overlap_of_these_bands_eV": 0.43}, "structure": {"cell": {"a": 4.947, "c": 8.018}, "sites": [["Sr", "1a", 0, 0, 0], ["Ca", "1a", 0, 0, 0.4978], ["Mg", "1b", "1/3", "2/3", 0.3001], ["Mg", "1c", "2/3", "1/3", 0.7656], ["Sn", "1b", "1/3", "2/3", 0.7003], ["Sn", "1c", "2/3", "1/3", 0.2206]], "relaxed_in": "r²SCAN", "starting_structure": "a calculated one from the Open Quantum Materials Database"}, "ground_state": {"method": "r²SCAN", "program": "dft", "energy_above_hull_meV_per_atom": 50, "magnetic_order": "none"}, "notes_on_the_results": {"notes": ["The bands are r²SCAN's, corrected by a fit to HSE06's own levels at 49 k-points. Near the edges the fit misses a point that is left out of it by about 4 meV, on average.", "The bands have an overlap of 0.43 eV, against an overlap of 0.40 eV in r²SCAN with spin–orbit coupling. A narrow gap or an overlap can change much with the method, and these results with it.", "Within 0.3 eV of their bottom, the conduction bands have minima at M (3 valleys). Valleys with a barrier of under 15 meV between them count as one. Where two bands cross, the interpolation can make the crossing look like a valley.", "The sums count the calculated bands' states within 1.2 eV of the band edges, with BoltzTraP2's limit on the Fermi function's argument (fd._FD_XMAX) set to 60. For the second set, our script finds the mean squared velocity at each energy in bins of 0.005 meV, on up to eight randomly shifted k-meshes.", "BoltzTraP2 interpolated the bands from 2,202 k-points that symmetry leaves distinct, and misses further points near the edges by about 1 meV. The crystal's lattice planes lie up to 8.0 Å apart, so each k-point near a band edge was put on a line of 16 across the zone, at right angles to those planes. As a check, the sums were repeated with lines of half as many, and with a Fourier series that is smoother from one line to the next, and on a coarser mesh of the interpolated bands, each time with other random shifts. That changes the given tables of Seebeck coefficients and conductivities by 2% or less, with a coefficient's size taken as at least 86 μV/K and at most 500.", "If the real crystal has a gap, even HSE06 may leave it too narrow or closed, since the structure was relaxed without one, which can move the bonds that set it.", "The undoped crystal's own electrons and holes change the coefficient by 10 μV/K or more up to 10²⁰ per cm³ at 300 K, up to 10²⁰ at 600 K and up to 10²⁰ at 900 K, and the second set's often at heavier doping and lower temperature too. Those values hang on the overlap, and on giving electrons and holes the same relaxation time.", "The undoped values hang on the overlap, and the coefficient above all on the assumption that electrons and holes have the same relaxation time.", "The highest power factor is sought among the dopings of 10¹⁷ to 10²¹ per cm³ that give the coefficient the carriers' own sign, and leave the Fermi level within 0.5 eV of the overlap. At 300, 600 and 900 K its coefficient is under 100 μV/K in size, so the carriers' own conduction of heat would leave a poor thermoelectric."]}, "run_times": {"this_property": ["r²SCAN+SOC single point with band energies, 8 runs (6 atoms, 375 k-points): from 17 s to 52 s (both of those: bands at 129 k-points) on 16 vCPUs, summing to 3.5 min.", "Gaussian-process model of a hybrid's correction to the bands, 3 runs: 1 to 2 s each on 4 vCPUs (AMD EPYC), summing to 5 s.", "HSE06+SOC single point with band energies, 2 runs (6 atoms, 36 k-points, light settings): 96 s (bands at 23 k-points) and 3.3 min (bands at 19 k-points) on 16 vCPUs.", "r²SCAN+SOC single point with band energies, 9 runs (6 atoms, 375 k-points): from 46 s to 86 s (both of those: bands at 171 k-points) on 16 vCPUs (Intel Xeon), summing to 10 min.", "BoltzTraP2, band interpolation and Boltzmann transport, 4 runs (6 atoms, 14 bands): from 72 s to 4.3 min (both of those: 2,202 irreducible k-points) on 4 vCPUs (Intel Xeon), summing to 11 min.", "BoltzTraP2, band interpolation and search for valleys (6 atoms, 14 bands, 665 irreducible k-points): 49 s on 4 vCPUs (Intel Xeon).", "Together these used 5.7 vCPU-hours."]}}